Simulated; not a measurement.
{"formula": "Mg2Au4ZnAl", "space_group": "R-3m", "property": "relaxed structure and formation energy", "method": {"name": "r²SCAN", "program": "our DFT code", "known_error": "On alloys and other crystals with few anions or none in our tests, it missed measured formation enthalpies by 0.05 eV per atom and volumes by 1.5% on average. Its competing phases and elements may have used any of our builds. Put on one zero, their energies agreed within 0.13 meV per atom in nine of ten, but about one magnetic run in fifty ended in another state."}, "notes": ["A learned potential took the relaxation's first steps, and DFT finished it. No distortion of lower symmetry was looked for, except any that an order of spins or orbitals brings, so the crystal may be unstable against one.", "The values with spin–orbit coupling rest on a further run, with no atom moved. All the others leave it out. In our tests on six compounds, our DFT code and VASP differed by 0.01 eV per atom on average in the coupling's effect on the formation energy.", "The hull is built from a list of measured and predicted phases of these elements, in the same method. Most of those were relaxed by a learned potential and then loosely by DFT, which in a few left the potential's cell as it was.", "In our tests the cohesive energies of 22 transition metals missed by 0.4 eV per atom on average, and a compound carries its elements' errors in proportion.", "The states at the Fermi level are averaged over about 0.1 eV.", "A label such as Au1 counts that element's sites, in the structure's order.", "The formation energy is relative to hcp Mg, fcc Au, hcp Zn and fcc Al.", "Our list of phases has no other structure of this formula, so none was compared."], "structure": {"cell": {"a": 4.538, "c": 22.267}, "sites": [["Mg", "6c", 0, 0, 0.2523], ["Au", "6c", 0, 0, 0.1273], ["Au", "6c", 0, 0, 0.3773], ["Zn", "3a", 0, 0, 0], ["Al", "3b", 0, 0, 0.5]], "relaxed_in": "r²SCAN", "before_relaxation": {"source": "a calculated one from the Alexandria database", "space_group": "R-3m", "cell": {"a": 4.577, "c": 22.661}, "sites": [["Mg", "6c", 0, 0, 0.2528], ["Au", "6c", 0, 0, 0.1287], ["Au", "6c", 0, 0, 0.3773], ["Zn", "3a", 0, 0, 0], ["Al", "3b", 0, 0, 0.5]]}}, "values": {"formation_energy_eV_per_atom": -0.459, "energy_above_hull_meV_per_atom": 22, "cohesive_energy_eV_per_atom": 3.23, "band_gap_eV": 0.0, "states_at_fermi_level_per_eV_per_atom": 0.26, "unenhanced_sommerfeld_coefficient_mJ_per_K2_per_mol_of_atoms": 0.6, "density_g_per_cm3": 11.65, "volume_Å3_per_atom": 16.55, "magnetic_order": "none", "formation_energy_with_spin_orbit_eV_per_atom": -0.47, "band_gap_with_spin_orbit_eV": 0.0, "states_at_fermi_level_with_spin_orbit_per_eV_per_atom": 0.26, "dimensions_of_bonding": 3, "is_polar": false, "nearest_neighbours_Å": {"Au–Al": 2.73, "Mg–Au": 2.75, "Au–Zn": 2.8}, "neighbours": {"Mg": "8 Au (3 at 2.75, 2 at 2.78 and 3 at 2.82 Å), 3 Zn at 3.18 Å and 3 Al at 3.24 Å", "Au1": "3 Al at 2.76 Å, 4 Mg (1 at 2.78 and 3 at 2.82 Å), 1 Zn at 2.84 Å and 6 Au (3 at 3.15 and 3 at 3.21 Å)", "Au2": "1 Al at 2.73 Å, 4 Mg (3 at 2.75 and 1 at 2.78 Å), 3 Zn at 2.80 Å and 6 Au (3 at 3.21 and 3 at 3.27 Å)", "Zn": "8 Au (6 at 2.80 and 2 at 2.84 Å) and 6 Mg at 3.18 Å", "Al": "8 Au (2 at 2.73 and 6 at 2.76 Å) and 6 Mg at 3.24 Å"}, "lowest_mixture_of_other_formulas": [{"formula": "MgAu2Al", "space_group": "P6_3/mmc", "share_of_atoms": 0.5, "formation_energy_eV_per_atom": -0.532, "structure_is_by_analogy": true}, {"formula": "MgAu2Zn", "space_group": "P6_3/mmc", "share_of_atoms": 0.5, "formation_energy_eV_per_atom": -0.431, "structure_is_from": "OQMD"}], "energy_above_that_mixture_meV_per_atom": 22}, "notes_on_the_results": {"notes": ["No lower state came from starting with parallel spins."]}, "run_times": {"relaxation_and_ground_state": ["The learned potential PET-MAD, first guess at the structure, which DFT may not use (8 atoms): 16 s on 4 vCPUs (AMD EPYC).", "Our DFT code, r²SCAN single point, 5 runs (8 atoms): from 8 s (64 k-points, spin-polarised) to 16 s (864 k-points) on 4 vCPUs (AMD EPYC), summing to 58 s.", "Our DFT code, r²SCAN relaxation (8 atoms, 256 k-points, 5 steps): 14 s on 4 vCPUs (AMD EPYC).", "Our DFT code, r²SCAN relaxation (8 atoms, 864 k-points, 4 steps): 8 s on 16 vCPUs (AMD EPYC).", "Our DFT code, r²SCAN single point with band energies (8 atoms, 392 k-points, bands at 180 k-points): 9 s on 16 vCPUs (AMD EPYC).", "Our DFT code, r²SCAN single point with density of states (8 atoms, 196 k-points, 1,568-point k-mesh for the density of states): 12 s on 4 vCPUs (AMD EPYC).", "Our DFT code, r²SCAN+SOC single point with density of states (8 atoms, 196 k-points, 1,568-point k-mesh for the density of states): 22 s on 16 vCPUs (AMD EPYC).", "Together these used 17 vCPU-minutes."]}}